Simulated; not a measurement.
{"formula": "Ga2O3", "space_group": "C2/m", "property": "the electronic and static permittivities, Born charges and optical vibrations at Γ", "method": {"name": "the dielectric response, starting from the crystal as relaxed in PBE0", "program": "our DFT code", "run_in": "PBE0", "as_run": ["Our DFT code calculated the response to a field and the vibrations at Γ by perturbation theory in PBE0, for the relaxed crystal. The force constants come from a coarser k-mesh than usual, and are corrected by the change that r²SCAN shows between the two."], "by_quantity": ["birefringence: PBE0, of the electrons alone, at long wavelengths; in size", "refractive index: PBE0, of the electrons alone, at long wavelengths"], "in_general": "Perturbation theory gives the electronic permittivity and, except in most magnets, the Born charges. Where it can't take the ground state's functional, another stands in. Harmonic vibrations give the ions' part. Against measurements, r²SCAN's electronic permittivity was typically 5% off (HSE06's 2%), at worst 31% high or 66% low, and the top frequency 3%. Across 120 crystals, r²SCAN's static permittivity was typically 4% off below 20, and 21% above. Our DFT code gives the electrons' response and force constants. A repeat uses VASP. Our own scripts take slopes where runs give only forces or Berry phases, impose symmetry and sum rules, find the modes, and apply Gonze and Lee's formulas."}, "notes": ["Our DFT code calculated the response to a field and the vibrations at Γ by perturbation theory in PBE0, for the relaxed crystal. The force constants come from a coarser k-mesh than usual, and are corrected by the change that r²SCAN shows between the two."], "structure": {"cell": {"a": 12.273, "b": 3.041, "c": 5.807, "beta": 103.82}, "sites": [["Ga", "4i", 0.0902, 0, 0.2944], ["Ga", "4i", 0.3414, 0, 0.1853], ["O", "4i", 0.1629, 0, 0.6093], ["O", "4i", 0.1737, 0, 0.0644], ["O", "4i", 0.4961, 0, 0.757]], "relaxed_in": "PBE0", "starting_structure": "a measured one from the Crystallography Open Database"}, "values": {"electronic_permittivity": 3.58, "static_permittivity": 10.8, "refractive_index": 1.891, "birefringence": 0.037, "lowest_optical_vibration_at_Γ_in_cm⁻¹": 111, "highest_vibration_at_Γ_without_the_longitudinal_shift_in_cm⁻¹": 770, "highest_vibration_at_Γ_with_the_longitudinal_shift_in_cm⁻¹": 801}, "notes_on_the_results": {"notes": ["Electronic permittivity ε∞, with the ions held: 3.64 along b, and from 3.50 to 3.59 in the plane of a and c, with a mean of 3.58. Well below the gap and above the vibrations, the mean gives a refractive index of 1.891, and the birefringence is 0.037.", "Born charges in e, as means over directions: Ga1 +2.91 (principal values +2.64, +2.90 and +3.18), Ga2 +3.30, O1 −2.03 (principal values −2.50, −2.12 and −1.47), O2 −2.18 (principal values −2.50, −2.07 and −1.99), O3 −1.99 (principal values −2.32, −2.26 and −1.38).", "Static permittivity, with the ions free and the cell held: 10.5 along b, and from 9.91 to 12.0 in the plane of a and c, with a mean of 10.8. Of the 7.22 that the ions add to the mean, 1.82 comes from the vibration at 216 cm⁻¹ (kinetic energy 82% O and 18% Ga), 1.17 from that at 292 cm⁻¹ (92% O) and 1.07 from that at 429 cm⁻¹ (87% O and 13% Ga). The polar vibrations' mean frequency, weighted by what each adds and taken over inverse squares, is 297 cm⁻¹.", "Optical vibrations at Γ, without the longitudinal shift, run from 111 to 770 cm⁻¹, and number 27. The lowest one's kinetic energy is 90% Ga, and the highest one's 98% O. With the field that a long polar wave brings, the highest frequency in any direction is 801 cm⁻¹, and that vibration's kinetic energy is 86% O and 14% Ga."]}, "run_times": {"this_calculation": ["Our DFT code, PBE0 DFPT Γ-point phonons with their ground state (10 atoms, 36 k-points): 6.6 min on 16 vCPUs (Intel Xeon).", "Our DFT code, r²SCAN DFPT Γ-point phonons with their ground state, 2 runs (10 atoms): 75 s (36 k-points) and 3.1 min (96 k-points) on 16 vCPUs (AMD EPYC).", "Our DFT code, PBE0 single point (10 atoms, 24 k-points): 12 s on 16 vCPUs (AMD EPYC).", "Our DFT code, PBE0 DFPT permittivity and Born charges with their ground state, 2 runs (10 atoms): 2.6 min (24 k-points) and 37 min (96 k-points) on 16 vCPUs (AMD EPYC).", "Together these used 13 vCPU-hours."]}}